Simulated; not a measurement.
{"formula": "Ba2CaIr3O12", "space_group": "C2/m", "property": "band gap", "method": {"name": "HSE06, without phonons or spin–orbit coupling", "program": "dft", "known_error": "In our tests HSE06 and r²SCAN disagreed on which magnets are half-metals, as on Co₂MnSi and Co₂FeSi, and we have no test of one spin's gap against measurement."}, "notes": ["HSE06 exaggerates a metal's splitting of the spins, and can make a half-metal of one that really has no such gap, or no moments.", "The calculation keeps the crystal's symmetry, so it could miss a gap that needs orbitals or charges to order, or atoms to pair.", "Spin–orbit coupling, which is left out, can open a gap in a partly filled 4d or 5d shell.", "An atomic sphere holds only a third to three quarters of a 4d or 5d ion's spin.", "The remaining notes are on the crystal's structure and ground state.", "Without a U, r²SCAN can turn an insulating oxide or halide with moments into a metal.", "The magnetic orders were compared without spin–orbit coupling, which is strong on Ir, and can change which is lowest.", "r²SCAN can give a metal moments that are too large, or that the real one lacks, and can choose the wrong order."], "caution": "The crystal's structure or ground state is in some doubt; see the notes after the results.", "values": {"band_gap_eV": 0.0, "gap_of_one_spin_eV": 0.53, "sizes_of_the_largest_moments_within_atomic_spheres_μB": {"Ir": 0.66, "O": 0.35}}, "structure": {"cell": {"a": 11.936, "b": 7.135, "c": 7.17, "beta": 124.66}, "sites": [["Ba", "4i", 0.4015, 0, 0.643], ["Ca", "2a", 0, 0, 0], ["Ir", "2c", 0, 0, 0.5], ["Ir", "4e", 0.25, 0.25, 0], ["O", "4i", 0.1107, 0, 0.3923], ["O", "4i", 0.2276, 0, 0.0808], ["O", "8j", 0.1004, 0.2233, 0.6873], ["O", "8j", 0.1276, 0.3125, 0.0692]], "relaxed_in": "r²SCAN", "starting_structure": "a calculated one from the Alexandria database"}, "ground_state": {"method": "r²SCAN", "program": "dft", "energy_above_hull_meV_per_atom": 61, "band_gap_eV": 0.0, "band_gap_with_spin_orbit_eV": 0.0, "magnetic_order": "ferromagnetic", "kind_of_order_is_decided_in_this_method": false}, "notes_on_the_results": {"notes": ["The bands touch, cross or nearly do, so any gap is under 0.05 eV.", "The band edges aren't followed once the gap has closed, so how far the bands overlap or have crossed is unknown.", "It is a half-metal in HSE06: the majority spin has a gap of 0.53 eV, with the Fermi level about 0.3 eV above the gap's lower edge.", "In r²SCAN it isn't a half-metal.", "The remaining notes are on the crystal's structure and ground state.", "The crystal's relaxation began in space group R-3m with 18 atoms in the primitive cell, and didn't keep that symmetry.", "The magnetic order is undecided, since an order that lay near or below parallel spins in rougher runs has no final run on this structure.", "Spin–orbit coupling takes the ground state's density of states at the Fermi level from 0.21 to 0.30 per eV per atom."]}, "run_times": {"this_property": ["HSE06 single point with band energies, 2 runs (18 atoms, 4×4×4 k-mesh, bands at 9 k-points, spin-polarised): 97 s to 1.7 min each on 16 vCPUs.", "PBEsol+U single point, 6 runs (18 atoms, 12 k-points, spin-polarised): 9 to 12 s each on 4 vCPUs, summing to 61 s.", "PBEsol+U search for the lowest filling of the orbitals (18 atoms, 12 k-points, spin-polarised, light settings): 4.8 min on 4 vCPUs (Intel Xeon).", "Together these used 77 vCPU-minutes."]}}